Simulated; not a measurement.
{"formula": "MgGe2O5", "space_group": "P-1", "property": "point defect", "of": {"defect": "Mg vacancy"}, "method": {"name": "r²SCAN supercell at one k-point, searched from several starting structures in PBEsol, corrected for its size, and set against HSE06's band edges", "program": "VASP 6.6.1, with our DFT code for the band edges and the permittivity, and pydefect 0.10.1 for the correction", "known_error": "This sort of defect wasn't checked systematically, but donors' levels deeper than 0.1 eV were 0.4 eV from measured ones on average, and anion vacancies' 0.6 eV, and localised holes were up to 0.8 eV too deep; formation energies were 0.5 eV off for Schottky and Frenkel pairs, nearly all in halides, and a like calculation of neutral oxygen vacancies was 0.8 eV off."}, "notes": ["Charges from +4 to −2 were calculated, in a supercell of 80 atoms whose images lie 9.6 Å apart. There, at one mean-value k-point, away from Γ, VASP relaxed 54 defect structures with PBEsol, and then, with r²SCAN, the best at each charge that the defect held. A relaxation stops, often at its first step in the second functional, once it is predicted to gain under 4 meV more in the first or 8 meV in the second, and that gain is counted. One that runs out of steps may have up to 50 meV left. The size correction (after Kumagai and Oba) uses a static permittivity of 10.5 to 12.9 by axis.", "At a charge of 0 or above, the vacancy's holes can bond the anions around it in many ways. So further starting structures brought those anions together, or moved one towards the empty site. The most promising new structures, if any, were also relaxed in r²SCAN, and count where it finds them clearly lower. A still lower one isn't ruled out.", "Each charge's spin was chosen at a k-point that splits degenerate levels, and in PBEsol unless another came close there, so a higher one may be the true one. Only the nearest neighbours are listed, so longer bonds may be left out. HSE06 often makes so wide a gap too narrow, by a few tenths of an eV or, in the widest, by over 2 eV, so levels may lie further from one edge or both than is given, and one just inside the true gap may be missed. The edges' error also passes into the formation energies of charged states, and of those with a shallow or localised carrier.", "The remaining notes are on the crystal's structure and ground state.", "The gap in r²SCAN is typically 20 to 30% too narrow, by our tests."], "caution": "Some of these results are doubtful; see the notes after them.", "structure": {"cell": {"a": 5.081, "b": 5.491, "c": 6.727, "alpha": 105.87, "beta": 97.64, "gamma": 111.55}, "sites": [["Mg", "2i", 0.3628, 0.7321, 0.2604], ["Ge", "1a", 0, 0, 0], ["Ge", "1b", 0, 0, 0.5], ["Ge", "2i", 0.3083, 0.678, 0.7593], ["O", "2i", 0.0087, 0.356, 0.1507], ["O", "2i", 0.1215, 0.9542, 0.2504], ["O", "2i", 0.2847, 0.8559, 0.5776], ["O", "2i", 0.3122, 0.359, 0.6218], ["O", "2i", 0.408, 0.1965, 0.0045]], "relaxed_in": "r²SCAN", "starting_structure": "a guess, made by putting other elements into another crystal's structure, and relaxing or resizing it with learned potentials"}, "values": {"host_band_gap_eV": 4.66, "stable_charges": null, "transition_levels": [{"charges": "0/-1", "above_valence_band_eV": null, "below_conduction_band_eV": null}, {"charges": "-1/-2", "above_valence_band_eV": 2.07, "below_conduction_band_eV": 2.59, "kind": "hole localised at the defect"}], "formation_energy_with_fermi_level_at_valence_band_top_eV": {"+2": 2.38, "0": null, "-1": 5.32, "-2": 7.39}, "formation_energy_with_fermi_level_in_mid_gap_eV": 2.73, "growth_for_these_energies": {"favours_the_defect": "most", "chemical_potentials_from_elements_at_0_K_eV": {"Mg": -5.2}, "in_equilibrium_with": ["the phases into which the crystal would decompose, in its place", "O₂ gas at 1000 K and 1 bar", "solid GeO₂ from the Materials Project", "solid MgGeO₃ from the Materials Project"]}, "opposite_growth": {"chemical_potentials_from_elements_at_0_K_eV": {"Mg": -3.58}, "in_equilibrium_with": ["the phases into which the crystal would decompose, in its place", "elemental Ge", "solid GeO₂ from the Materials Project", "solid MgGeO₃ from the Materials Project"], "adds_to_formation_energy_eV": 1.63}, "unpaired_electrons": {"-1": 1, "-2": 0}, "capture_of_a_carrier": {"charge_before": -1, "captures": "electron", "zero_phonon_line_eV": 2.59, "relaxation_energy_eV": 1.2, "mean_phonon_energy_meV": 62, "huang_rhys_factor": 19.4, "classical_barrier_to_nonradiative_capture_eV": 0.4, "emission_peak_if_radiative_eV": 1.39, "emission_width_at_300_K_eV": 0.7}}, "ground_state": {"method": "r²SCAN", "program": "our DFT code", "energy_above_hull_meV_per_atom": 33, "magnetic_order": "none"}, "notes_on_the_results": {"notes": ["Aligned by the mean electrostatic potential, HSE06's valence-band top lies 0.89 eV below r²SCAN's, and its conduction-band bottom 0.30 eV above r²SCAN's, whose gap is 3.48 eV with the supercell's settings. Unless it is said below, a deep level stays put while those edges move, so its depth changes by that edge's shift.", "At the level (−1/−2) the hole is localised on a single O (one with 2 Ge neighbours). Its energy is taken from the orbital that it empties, in the distorted cell with that orbital filled, since r²SCAN would spread it out, and moves with the valence-band top from r²SCAN to HSE06.", "At a charge of −2, its 6 nearest O (at first 2.02 to 2.30 Å away) move about 0.1 Å outwards. At a charge of +2, with two unpaired electrons and 91% of the atoms' spin on two O, one O atom nearby moves 2.1 Å, into the empty site, and then has 1 O at 1.23 Å. At a charge of −1 the defect has the localised hole. 78% of its orbital is on one O, with 8% on another O nearby. The first O's 2 bonds to Ge, of 1.80 to 1.84 Å, lengthen by 0.08 Å.", "At a charge of +4 it or the atoms near it can rearrange, but the best such structure that was found misses being stable by 0.71 eV where it comes nearest: one O atom nearby moves 1.9 Å, into the empty site, and then has 1 O at 1.23 Å, while one other O atom moves 1.8 Å, and 3 atoms have between them formed 2 O–O bonds of 1.23 to 1.51 Å.", "These energies put the crystal 33 meV per atom above its competing phases of other formulas, so it is taken as level with them, which narrows the chemical potentials' range or fixes them.", "At a charge of −1 the defect can capture an electron from the conduction-band bottom, which frees 2.59 eV. The atoms then move, by 2.5 amu^½ Å in mass-weighted distance, and give 1.20 eV to phonons, so the emission peaks at 1.39 eV. Of that relaxation, 0.35 eV is the correction for the cell's size, mostly for the ions' polarisation beyond it. The motion and its forces are only those within the cell. By the forces that set off that motion, the phonons' mean energy is 62 meV, and so the Huang–Rhys factor is 19. That makes the band 0.64 eV wide at half its height in the cold, and 0.70 eV at 300 K. The two states' parabolas cross 0.40 eV up, which is the classical barrier to capture without light. Any error in HSE06's gap passes into these energies. Stiff modes rule the phonons' mean energy, so the Huang–Rhys factor is a lower bound. In our tests in GaN, this method's emission peaks were 0.15 to 0.9 eV too low.", "These further numbers aren't settled. States at a charge of +1 and 0 aren't counted, since this method can't put a further, loosely held hole on the same footing as the trapped first one. If they are counted, then by r²SCAN's own states, at +4, +3, +2, +1, 0, −1 and −2, without the trapped one, the metastable (0/−1) lies 1.10 eV above the valence-band top, (+2/−1) lies 1.12 eV above the valence-band top and the metastable (+2/+1) lies 1.58 eV above the valence-band top.", "With the Fermi level at the valence-band top, Ge on Mg's site and a distant vacancy of Ge together cost 2.6 eV less, so there this vacancy may turn into such a pair. By this method a hole also traps itself in the perfect crystal, by 0.91 eV, so no more than the rest of its depth binds it to the defect. Whether a charge more positive than 0 is stable isn't known, since that turns on an energy that this method can't give.", "These numbers aren't settled, and are only for information. The charges that came out stable are +2, −1 and −2. With the Fermi level at the valence-band top, the formation energy came out at 3.09 eV at a charge of +4, 2.66 eV at +3 and 5.12 eV or less at 0. A bound isn't a run's energy, but that of the next charge with a weakly bound carrier added. Counted from the valence-band top, the runs put the level (+2/−1) at 0.98 eV.", "O₂ is taken as no richer than at 1000 K and 1 bar, and all else is at 0 K. With the Fermi level less than 0.96 eV below the conduction-band bottom its energy is below zero, so it would form until it had pushed the Fermi level back.", "The remaining notes are on the crystal's structure and ground state.", "Learned potentials relaxed some other structures of this formula and put them higher, and DFT didn't calculate them, so one may still be lower."]}, "run_times": {"this_property": ["Our DFT code, r²SCAN single point (16 atoms, 60 k-points): 7 s on 4 vCPUs (AMD EPYC).", "Our DFT code, HSE06 single point with band energies (16 atoms, 48 k-points, bands at 1 k-point): 63 s on 16 vCPUs (AMD EPYC).", "Our DFT code, r²SCAN single point with band energies (16 atoms, 120 k-points, bands at 4 k-points): 7 s on 16 vCPUs (AMD EPYC).", "Our DFT code, r²SCAN DFPT Γ-point phonons, permittivity and Born charges with their ground state (16 atoms, 60 k-points, further k-points of its own for the field's response): 37 s on 16 vCPUs (AMD EPYC).", "pydefect, finite-size charge corrections, 47 runs: 2 to 4 s each on 4 vCPUs, summing to 1.9 min.", "Its runs, timed or not, include those on the perfect crystal, and any on an element, but not those behind its hull of competing phases."]}}